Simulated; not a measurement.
{"formula": "NaCa2AcS4", "space_group": "P2/m", "property": "orbital make-up of the electronic states", "method": {"name": "r²SCAN+rVV10, with Löwdin's projections of the states", "program": "our DFT code", "known_error": "In our tests on 61 crystals, our DFT code and VASP agreed within 0.05 eV on a centre and 1 point on a share nine times in ten, but another choice of orbitals often changes a share by 10 to 60% of itself, and typically moves a centre by 0.1 eV, or by 0.3 for an early metal's d and 0.7 for a metal's p."}, "notes": ["Our DFT code projects the states on free atoms' orbitals, made orthogonal by Löwdin's method, and our own script averages over energy, so counts and shares are approximate.", "A shell's centre is the mean energy of the middle 80% of its filled states, over all its element's atoms, and its marks are the means around their 10% and 90% points. Its count includes its share of the bonds, so a formally empty shell has one too.", "Energies are from the valence-band top, and states are counted down to −12 eV, or −17 for Ac 6d and S 3p. A shell may have gaps between its marks, so its centre is a mean and needn't be a level. Weight in a distant band can pull a mark far out, and the centre too.", "The shares of the highest filled and the lowest empty state are means over any states that are degenerate with them. Those within 0.3 eV can differ, since a flatter band nearby can outweigh that state.", "The rest of the states lies in shells that aren't named, such as most elements' outer s, or in no orbital, as between the atoms. Most metals' empty p shells aren't projected on, so their neighbours' counts and shares take in part of that weight.", "The empty d shell of Ca is projected on for the shares, and not for the counts.", "The d shells of Ca and Ac are wide enough to take in part of the neighbours' states, so their weight in the filled states can be too high.", "The f shell of Ac is empty in the free atom, so its count is mixed in from other states, and its weight in the filled states depends much on the projection.", "The values leave out spin–orbit coupling.", "The remaining notes are on the crystal's structure and ground state.", "The gap in r²SCAN+rVV10 is typically 20 to 30% too narrow, by our tests."], "values": {"filled_shells": {"Ac 6d": {"electrons_per_atom": 1.9, "centre_eV": null, "lower_mark_eV": null, "upper_mark_eV": -1.0}, "Ac 5f": {"electrons_per_atom": 0.5, "centre_eV": -2.3, "lower_mark_eV": -10.7, "upper_mark_eV": -0.5}, "S 3p": {"electrons_per_atom": 5.1, "centre_eV": -1.36, "lower_mark_eV": -2.5, "upper_mark_eV": -0.4}}, "shares_within_0.3_eV_of_the_valence_band_top_percent": {"S 3p": 92, "Ca 3d": 2, "Ac 5f": 2, "Ac 6d": 2, "the rest": 2}, "shares_within_0.3_eV_of_the_conduction_band_bottom_percent": {"Ac 6d": 60, "Ca 3d": 31, "S 3p": 4, "Ac 5f": 1, "the rest": 4}, "shares_of_the_highest_filled_state_percent": {"S 3p": 95, "Ac 5f": 4, "the rest": 1}, "shares_of_the_lowest_empty_state_percent": {"Ac 6d": 60, "Ca 3d": 33, "S 3p": 3, "the rest": 4}}, "structure": {"cell": {"a": 7.019, "b": 4.163, "c": 7.166, "beta": 108.76}, "sites": [["Na", "1a", 0, 0, 0], ["Ca", "1f", 0, 0.5, 0.5], ["Ca", "1g", 0.5, 0, 0.5], ["Ac", "1e", 0.5, 0.5, 0], ["S", "2m", 0.2441, 0, 0.7391], ["S", "2n", 0.2566, 0.5, 0.2652]], "relaxed_in": "r²SCAN+rVV10", "starting_structure": "a calculated one from the Alexandria database"}, "ground_state": {"method": "r²SCAN+rVV10", "program": "our DFT code", "energy_above_hull_meV_per_atom": 27, "magnetic_order": "none"}, "notes_on_the_results": {"notes": ["Part of Ac 6d lies far down, among the s bands, which pull its lower mark down to −11.2 eV, and can pull its centre too, which comes out at −3.49 eV, so neither is given as a value."]}, "run_times": {"this_property": ["Our DFT code, r²SCAN+rVV10 single point with density of states, 2 runs (8 atoms, 96 k-points, 936-point k-mesh for the density of states): 30 to 44 s each on 16 vCPUs (Intel Xeon).", "Of these, the runs added for the analysis of the shells (methods run: r²SCAN+rVV10) used 12 vCPU-minutes.", "Of these, the runs added for the analysis of the band edges (methods run: r²SCAN+rVV10) used 8.0 vCPU-minutes.", "A calculation may also rest on runs that weren't added for it."]}}